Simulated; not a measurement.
{"material": "WSTe on MoTeSe", "family": "stacked monolayers of transition-metal dichalcogenides", "design": {"first": "MoTeSe", "second": "WSTe"}, "what": "The band offsets of one monolayer on another. The barrier for an electron is the second sheet's conduction edge less the first's, and for a hole the first's valence edge less the second's. Where a sheet's two faces are of different elements, the one named last faces the other sheet. A polar sheet's free structure may be given either way up. No sheet's stability was tested. Structures are Cartesian, in Å.", "method": "Each free sheet is relaxed in r²SCAN+rVV10 within its structure type, after a rough relaxation in PBEsol. Its band edges against the vacuum are HSE06's, with r²SCAN's shift by spin–orbit coupling. A slightly strained common cell, relaxed in r²SCAN+rVV10, adds the dipole that joining makes. It stands for a twisted or incommensurate stack, on which the spacing and binding depend. The sheets' mixing of states and screening of each other are left out, as are excitons, and an alloy is one ordered cell. All is in VASP, without spin polarisation.", "check_against_measurements": {"summary": "Five measured barriers for electrons, all between dichalcogenides of Mo, W or Pt, were missed by 0.07 eV on average, and the difference between two that share a sheet by 0.13 eV, against 0.29 for predicting no change. Three are differences of excitons' energies that neglect their binding, so are probably too small (Baranowski 2017, Catanzaro 2023, Zhao 2024), one is converted from a valence offset (Li 2021, with Goryca 2019's gaps), and the only one from tunnelling spectra was missed by 0.26 eV (Zhang 2025). No polar sheet, no sheet of Zr, Hf or Pd, and no gap or binding energy was checked.", "properties": {"barrier for electrons": {"bar": "missed, with only five measured junctions and four independent changes, where it asks for six of each (their error in a change was 0.13 eV, against 0.29 for predicting none)", "least_change_taken_as_resolved": "0.3 eV"}}, "failed": {"barrier for holes": "an error in a change of 1.12 eV, against a bar of 0.35 and 1.07 for predicting no change, mostly through three doubtful measurements among nine"}}, "first": {"name": "MoTeSe", "formula": "MoTeSe", "structure_type": "trigonal prisms, like MoS₂", "edges_against_the_facing_vacuum_eV": {"r2SCAN": {"valence": -5.721, "conduction": -4.343}, "HSE06": {"valence": -5.924, "conduction": -4.208}, "HSE06_with_spin_orbit_shift": {"valence": -5.808, "conduction": -4.215}}, "edges_in_this_cell's_zone": ["K", "K"], "gap_eV": 1.592, "least_direct_gap_eV": 1.592, "vacuum_rise_from_far_to_facing_side_eV": 0.82, "before_relaxing": {"symbols": ["Se", "Mo", "Te"], "cell": [[3.3536, 0.0, 0.0], [-1.6768, 2.904303, 0.0], [0.0, 0.0, 17.613473]], "positions": [[-0.0, 1.936202, 7.0], [0.0, 0.0, 8.674731], [-0.0, 1.936202, 10.613473]]}, "relaxed": {"symbols": ["Se", "Mo", "Te"], "cell": [[3.423682, 0.0, 0.0], [-1.711841, 2.964995, 0.0], [0.0, 0.0, 17.458476]], "positions": [[-0.0, 1.976664, 7.0], [-0.0, 0.0, 8.606471], [-0.0, 1.976664, 10.458476]]}}, "second": {"name": "WSTe", "formula": "WTeS", "structure_type": "trigonal prisms, like MoS₂", "edges_against_the_facing_vacuum_eV": {"r2SCAN": {"valence": -4.419, "conduction": -3.064}, "HSE06": {"valence": -4.64, "conduction": -2.903}, "HSE06_with_spin_orbit_shift": {"valence": -4.597, "conduction": -2.948}}, "edges_in_this_cell's_zone": ["0.06 Å⁻¹ from Γ", "K"], "gap_eV": 1.649, "least_direct_gap_eV": 1.746, "vacuum_rise_from_far_to_facing_side_eV": -1.481, "before_relaxing": {"symbols": ["S", "W", "Te"], "cell": [[3.1702, 0.0, 0.0], [-1.5851, 2.745474, 0.0], [0.0, 0.0, 17.635568]], "positions": [[0.0, 1.830316, 7.0], [0.0, 0.0, 8.583144], [0.0, 1.830316, 10.635568]]}, "relaxed": {"symbols": ["S", "W", "Te"], "cell": [[3.349885, 0.0, 0.0], [-1.674943, 2.901086, 0.0], [0.0, 0.0, 17.371237]], "positions": [[-0.0, 1.934057, 7.0], [-0.0, 0.0, 8.476005], [-0.0, 1.934057, 10.371237]]}}, "alignment": "type II, with electrons in MoTeSe and holes in WSTe, 0.53 eV apart", "barriers_from_first_into_second_eV": {"electron": 1.117, "hole": -1.06}, "stack": {"principal_strains": [[-0.0107, -0.0107], [0.0111, 0.0111]], "spacing_A": 3.704, "rigid_binding_meV_per_A2": 18.1, "rise_of_second_sheet_by_the_dipole_eV": -0.151, "before_relaxing": {"symbols": ["Se", "Mo", "Te", "Se", "Mo", "Te", "Se", "Mo", "Te", "Se", "Mo", "Te", "Se", "Mo", "Te", "Se", "Mo", "Te", "Se", "Mo", "Te", "S", "W", "Te", "S", "W", "Te", "S", "W", "Te", "S", "W", "Te", "S", "W", "Te", "S", "W", "Te", "S", "W", "Te"], "cell": [[8.961118, 0.0, 0.0], [-4.480559, 7.760557, 0.0], [0.0, 0.0, 24.258713]], "positions": [[3.840478, 0.739101, 10.458476], [5.760719, 1.108651, 8.852005], [3.840478, 0.739101, 7.0], [3.200399, 4.065054, 10.458476], [5.120639, 4.434604, 8.852005], [3.200399, 4.065054, 7.0], [0.640079, 1.847752, 10.458476], [2.560319, 2.217302, 8.852005], [0.640079, 1.847752, 7.0], [2.560319, 7.391007, 10.458476], [0.0, 0.0, 8.852005], [2.560319, 7.391007, 7.0], [-0.0, 5.173705, 10.458476], [1.92024, 5.543255, 8.852005], [-0.0, 5.173705, 7.0], [6.400798, 2.956403, 10.458476], [-0.64008, 3.325953, 8.852005], [6.400798, 2.956403, 7.0], [-3.2004, 6.282356, 10.458476], [-1.280159, 6.651906, 8.852005], [-3.2004, 6.282356, 7.0], [5.430639, 0.909101, 17.258713], [6.710798, 2.387302, 15.782708], [5.430639, 0.909101, 13.887476], [2.870319, 3.126403, 17.258713], [4.150479, 4.604604, 15.782708], [2.870319, 3.126403, 13.887476], [-2.250319, 7.561007, 17.258713], [3.510399, 1.278651, 15.782708], [-2.250319, 7.561007, 13.887476], [0.31, 5.343705, 17.258713], [1.59016, 6.821906, 15.782708], [0.31, 5.343705, 13.887476], [-0.33008, 2.017752, 17.258713], [0.95008, 3.495953, 15.782708], [-0.33008, 2.017752, 13.887476], [3.510399, 6.452356, 17.258713], [0.31, 0.17, 15.782708], [3.510399, 6.452356, 13.887476], [6.070719, 4.235054, 17.258713], [-1.610239, 5.713255, 15.782708], [6.070719, 4.235054, 13.887476]]}, "relaxed": {"symbols": ["Se", "Mo", "Te", "Se", "Mo", "Te", "Se", "Mo", "Te", "Se", "Mo", "Te", "Se", "Mo", "Te", "Se", "Mo", "Te", "Se", "Mo", "Te", "S", "W", "Te", "S", "W", "Te", "S", "W", "Te", "S", "W", "Te", "S", "W", "Te", "S", "W", "Te", "S", "W", "Te"], "cell": [[8.961118, 0.0, 0.0], [-4.480559, 7.760557, 0.0], [0.0, 0.0, 24.535748]], "positions": [[3.840066, 0.740332, 10.489401], [5.759903, 1.10836, 8.866776], [3.840166, 0.738924, 7.000642], [3.202046, 4.068144, 10.484943], [5.121714, 4.434326, 8.86754], [3.200284, 4.065246, 7.000555], [0.64399, 1.847927, 10.484423], [2.561185, 2.218085, 8.867046], [0.640033, 1.847811, 7.000611], [2.557053, 7.393074, 10.487573], [-0.000241, -0.000472, 8.868485], [2.560216, 7.390786, 7.000697], [-0.002224, 5.17248, 10.478728], [1.920123, 5.543862, 8.866924], [-1e-05, 5.173654, 7.0], [6.401253, 2.952593, 10.4883], [-0.640121, 3.324658, 8.866664], [6.401042, 2.956401, 7.000587], [-3.201036, 6.280656, 10.488514], [-1.281218, 6.652557, 8.867406], [-3.200373, 6.282263, 7.000855], [5.430329, 0.907445, 17.534563], [6.709307, 2.388072, 16.072006], [5.431883, 0.910048, 14.186228], [2.870308, 3.12713, 17.534813], [4.150846, 4.604677, 16.072444], [2.869421, 3.122337, 14.190788], [-2.250205, 7.560326, 17.535321], [3.511119, 1.277831, 16.071253], [-2.24913, 7.562427, 14.187695], [0.310814, 5.344274, 17.535472], [1.591734, 6.822816, 16.072472], [0.312586, 5.34497, 14.196549], [-0.330028, 2.017822, 17.534649], [0.949536, 3.495167, 16.072814], [-0.334663, 2.019229, 14.191098], [3.510473, 6.452241, 17.534954], [0.310201, 0.169935, 16.070456], [3.511755, 6.449875, 14.18913], [6.070397, 4.236431, 17.535748], [-1.610368, 5.713687, 16.071759], [6.069885, 4.236447, 14.188437]]}}, "run_times": ["r²SCAN+rVV10 relaxation of a free sheet in VASP, on 9×9 k-points (3 atoms): 276 s on 16 vCPUs (Intel Xeon).", "r²SCAN and HSE06 bands of a free sheet in VASP, on 18×18 k-points, 2 runs (3 atoms): 312 to 421 s each on 16 vCPUs (AMD EPYC, Intel Xeon).", "r²SCAN bands of a free sheet with spin–orbit coupling in VASP, on 36×36 k-points, 2 runs (3 atoms): 406 to 416 s each on 16 vCPUs (Intel Xeon).", "r²SCAN+rVV10 relaxation of a free sheet in VASP, on 10×10 k-points (3 atoms): 247 s on 16 vCPUs (Intel Xeon).", "r²SCAN+rVV10 search for the stack's spacing in VASP, on 3×3 k-points (42 atoms): 1,732 s on 16 vCPUs (AMD EPYC).", "r²SCAN+rVV10 relaxation of the stack in VASP, on 3×3 k-points (42 atoms): 1,699 s on 16 vCPUs (AMD EPYC).", "r²SCAN+rVV10 energy and dipole of the stack in VASP, on 3×3 k-points (42 atoms): 741 s on 16 vCPUs (AMD EPYC).", "r²SCAN+rVV10 energy and dipole of the stack's lower sheet in VASP, on 3×3 k-points (21 atoms): 567 s on 16 vCPUs (AMD EPYC).", "r²SCAN+rVV10 energy and dipole of the stack's upper sheet in VASP, on 3×3 k-points (21 atoms): 425 s on 16 vCPUs (AMD EPYC)."]}